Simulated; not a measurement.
{"series": "Exchange of hydroxide, oxide or water for C₂H₂O₄, to give Hf(IV) with n × oxalate, at a net charge of −2", "what_changes": "the number of ligands, n", "about": "These values are gathered from the members' own records, and the series may have further members that aren't given here. A pair of members is compared in the methods that have both. The methods disagree on it if two put it in opposite orders, each by more than any stated margin, and it's otherwise too close to tell if one is within that margin. Signs are counted likewise. A percentage is null where the mean size is within the margin. Agreement between methods doesn't show that they're right.", "quantities": [{"quantity": "log₁₀ K of exchange, with 12 outer waters", "methods_and_checks": ["Single points in def2-TZVPD and SMD water, with any CCSD(T) in a local approximation (DLPNO) and near its basis limit, on B3LYP-D4's structures and vibrations of the lowest forms that a learned potential proposed, at 25 °C. Any CCSD(T) has ωB97M-V's outer waters. All methods share their arrangements, which scatter by about 6 kJ/mol a solute, so small differences between members may be chance. We found too few measured constants of this sort to check it. As a rough guide, this is the check of our binding constants. Against 553 binding constants that were measured, or follow from measured constants, ωB97M-V's values with 12 outer waters were 2.5 powers of ten off on average (50% of their mean size), with a mean error of +1.8."], "members": [{"member": "n = 1", "note": "[Hf(OH)₆]²⁻ + C₂H₂O₄ ⇌ [Hf(C₂O₄)(OH)₄]²⁻ + 2 H₂O. Its record lists a doubt.", "ωB97M-V": 15.8, "PBE0-D3(BJ)": 16.2, "r²SCAN-D4": 14.1, "CCSD(T)": 16.2}, {"member": "n = 2", "note": "[Hf(C₂O₄)(OH)₄]²⁻ + C₂H₂O₄ ⇌ [Hf(C₂O₄)₂(OH)₂(H₂O)]²⁻ + H₂O.", "ωB97M-V": 18.1, "PBE0-D3(BJ)": 16.9, "r²SCAN-D4": 16.6, "CCSD(T)": 17.9}, {"member": "n = 3", "note": "[Hf(C₂O₄)₂(OH)₂(H₂O)]²⁻ + C₂H₂O₄ ⇌ [Hf(C₂O₄)₃(H₂O)₂]²⁻ + H₂O.", "ωB97M-V": 13.1, "PBE0-D3(BJ)": 12.0, "r²SCAN-D4": 11.4}], "agreement": {"margin": 0.5, "all methods": {"on_each_member's_sign": {"agree": 3, "disagree": 0}, "on_each_pair's_order": {"agree": 3, "disagree": 0}}, "PBE0-D3(BJ) against ωB97M-V": {"on_each_member's_sign": {"agree": 3, "disagree": 0}, "on_each_pair's_order": {"agree": 3, "disagree": 0}, "mean_difference": -0.633, "mean_absolute_difference_as_percent_of_the_mean_size": 5.7, "mean_absolute_difference_in_changes_between_members_as_percent_of_their_mean_size": 32.0}, "r²SCAN-D4 against ωB97M-V": {"on_each_member's_sign": {"agree": 3, "disagree": 0}, "on_each_pair's_order": {"agree": 3, "disagree": 0}, "mean_difference": -1.63, "mean_absolute_difference_as_percent_of_the_mean_size": 10.4, "mean_absolute_difference_in_changes_between_members_as_percent_of_their_mean_size": 4.0}, "CCSD(T) against ωB97M-V": {"on_each_member's_sign": {"agree": 2, "disagree": 0}, "on_each_pair's_order": {"agree": 1, "disagree": 0}, "mean_difference": 0.1, "mean_absolute_difference_as_percent_of_the_mean_size": 1.8, "mean_absolute_difference_in_changes_between_members_as_percent_of_their_mean_size": 26.1}}}, {"quantity": "log₁₀ K of exchange, with no outer waters", "methods_and_checks": ["Single points in def2-TZVPD and SMD water, with any CCSD(T) in a local approximation (DLPNO) and near its basis limit, on B3LYP-D4's structures and vibrations of the lowest forms that a learned potential proposed, at 25 °C. Each species' form was chosen by ωB97M-V, allowing for outer waters, and so needn't be its lowest without them, or in another method. We found too few measured constants of this sort to check it. As a rough guide, this is the check of our binding constants. Against 553 binding constants that were measured, or follow from measured constants, ωB97M-V's values with no outer waters were 9.3 powers of ten off on average (185% of their mean size), with a mean error of +9.3."], "members": [{"member": "n = 1", "note": "[Hf(OH)₆]²⁻ + C₂H₂O₄ ⇌ [Hf(C₂O₄)(OH)₄]²⁻ + 2 H₂O. Its record lists a doubt.", "ωB97M-V": 26.4, "PBE0-D3(BJ)": 27.5, "r²SCAN-D4": 26.6, "LC-ωPBE-D3(BJ)": 27.4, "CCSD(T)": 26.8}, {"member": "n = 2", "note": "[Hf(C₂O₄)(OH)₄]²⁻ + C₂H₂O₄ ⇌ [Hf(C₂O₄)₂(OH)₂(H₂O)]²⁻ + H₂O.", "ωB97M-V": 18.8, "PBE0-D3(BJ)": 18.0, "r²SCAN-D4": 18.4, "LC-ωPBE-D3(BJ)": 18.6, "CCSD(T)": 18.5}, {"member": "n = 3", "note": "[Hf(C₂O₄)₂(OH)₂(H₂O)]²⁻ + C₂H₂O₄ ⇌ [Hf(C₂O₄)₃(H₂O)₂]²⁻ + H₂O.", "ωB97M-V": 14.5, "PBE0-D3(BJ)": 13.7, "r²SCAN-D4": 13.9, "LC-ωPBE-D3(BJ)": 14.3}], "agreement": {"margin": 0.5, "all methods": {"on_each_member's_sign": {"agree": 3, "disagree": 0}, "on_each_pair's_order": {"agree": 3, "disagree": 0}}, "PBE0-D3(BJ) against ωB97M-V": {"on_each_member's_sign": {"agree": 3, "disagree": 0}, "on_each_pair's_order": {"agree": 3, "disagree": 0}, "mean_difference": -0.167, "mean_absolute_difference_as_percent_of_the_mean_size": 4.5, "mean_absolute_difference_in_changes_between_members_as_percent_of_their_mean_size": 16.0}, "r²SCAN-D4 against ωB97M-V": {"on_each_member's_sign": {"agree": 3, "disagree": 0}, "on_each_pair's_order": {"agree": 3, "disagree": 0}, "mean_difference": -0.267, "mean_absolute_difference_as_percent_of_the_mean_size": 2.0, "mean_absolute_difference_in_changes_between_members_as_percent_of_their_mean_size": 6.7}, "LC-ωPBE-D3(BJ) against ωB97M-V": {"on_each_member's_sign": {"agree": 3, "disagree": 0}, "on_each_pair's_order": {"agree": 3, "disagree": 0}, "mean_difference": 0.2, "mean_absolute_difference_as_percent_of_the_mean_size": 2.3, "mean_absolute_difference_in_changes_between_members_as_percent_of_their_mean_size": 10.1}, "CCSD(T) against ωB97M-V": {"on_each_member's_sign": {"agree": 2, "disagree": 0}, "on_each_pair's_order": {"agree": 1, "disagree": 0}, "mean_difference": 0.05, "mean_absolute_difference_as_percent_of_the_mean_size": 1.5, "mean_absolute_difference_in_changes_between_members_as_percent_of_their_mean_size": 9.2}}}, {"quantity": "the product's shortest bond from the centre to that ligand, in Å", "methods_and_checks": ["B3LYP-D4 in C-PCM water, with no outer waters. Each species' form was chosen by ωB97M-V, allowing for outer waters, and so needn't be its lowest without them, or in another method."], "members": [{"member": "n = 1", "note": "In [Hf(C₂O₄)(OH)₄]²⁻.", "B3LYP-D4": 2.234}, {"member": "n = 2", "note": "In [Hf(C₂O₄)₂(OH)₂(H₂O)]²⁻.", "B3LYP-D4": 2.181}, {"member": "n = 3", "note": "In [Hf(C₂O₄)₃(H₂O)₂]²⁻.", "B3LYP-D4": 2.177}]}]}